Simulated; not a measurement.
{"formula": "Zr3NbN", "space_group": "Pm-3m", "property": "electric field gradients and quadrupole couplings", "method": {"name": "r²SCAN", "program": "dft", "known_error": "In our tests on 74 crystals, 83 quadrupole couplings of various elements lay typically 10% from the measured ones, and within 25% four times in five, though small ones can be far off."}, "notes": ["The gradients are for atoms at rest. Vzz is the tensor's principal value of largest size. A coupling is the size of eQVzz/h, for the isotope's tabulated quadrupole moment Q (Stone, IAEA, INDC(NDS)-0833, 2021)."], "structure": {"cell": {"a": 4.497}, "sites": [["Zr", "3c", 0, 0.5, 0.5], ["Nb", "1a", 0, 0, 0], ["N", "1b", 0.5, 0.5, 0.5]], "relaxed_in": "r²SCAN", "starting_structure": "a calculated one from the Alexandria database"}, "values": {"sites": {"Zr": {"Vzz_1e21_V_per_m2": -12.6, "asymmetry": 0.0, "Vzz_axis": "along ⟨100⟩ (towards a neighbouring N)", "isotope": "91Zr", "quadrupole_coupling_size_MHz": 53.7, "highest_NQR_line_MHz": 16.1}, "Nb": {"Vzz_1e21_V_per_m2": 0.0}, "N": {"Vzz_1e21_V_per_m2": 0.0}}}, "ground_state": {"method": "r²SCAN", "program": "dft", "energy_above_hull_meV_per_atom": 78, "magnetic_order": "none"}, "notes_on_the_results": {"notes": ["Among the atoms of Zr, Vzz lies along 3 different directions."]}, "run_times": {"this_property": ["r²SCAN single point with electric field gradients, 2 runs (5 atoms): 10 s (2,048 k-points) and 17 s (4,394 k-points) on 4 vCPUs (Intel Xeon)."]}}